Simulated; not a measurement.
{"formula": "Au2GeS3", "space_group": "Cmc2_1", "property": "vacancy", "of": {"defect": "Au vacancy", "charge": 0}, "method": {"name": "r²SCAN+rVV10 supercell, relaxed in a fixed cell", "program": "dft", "known_error": "In 25 pure metals the vacancy's energy was 0.3 eV from the measured one on average and up to 1.1 eV off, and five vacancies other than O's in compounds with a gap were 0.2 to 1.1 eV too low; no alloy or metallic compound was checked, and of magnetic compounds only two oxides, whose O vacancies were 0.3 and 0.9 eV too high."}, "notes": ["It is in a supercell of 72 atoms that repeats every 11.5 Å.", "This functional tends to spread holes that may really be localised, with a distortion and a deep level, and no starting structure was made to localise a single one.", "Only the neutral defect was calculated, though in a crystal with a gap a charged one may cost less.", "The values leave out spin–orbit coupling."], "caution": "Some of these results are doubtful; see the notes after them.", "values": {"formation_energy_with_its_atom_put_in_its_element_eV": 0.41, "the_same_with_no_atom_moved_eV": 0.67, "element_as": "fcc Au (space group Fm-3m)", "change_of_net_moment_muB": null}, "structure": {"cell": {"a": 11.521, "b": 7.906, "c": 6.072}, "sites": [["Au", "8b", 0.138, 0.0065, 0], ["Ge", "4a", 0, 0.3608, 0.334], ["S", "4a", 0, 0.376, 0.707], ["S", "8b", 0.1629, 0.2192, 0.2584]], "relaxed_in": "r²SCAN+rVV10", "starting_structure": "a calculated one from the Alexandria database"}, "ground_state": {"method": "r²SCAN+rVV10", "program": "dft", "energy_above_hull_meV_per_atom": 49, "magnetic_order": "none"}, "notes_on_the_results": {"notes": ["Relaxing moves the nearest atoms: 2 S by 0.03 to 0.35 Å inwards.", "It has no moment in this cell, where both spins share an odd number of electrons equally, though a lone vacancy would have at least one unpaired. The crystal's gap in r²SCAN+rVV10 is 1.04 eV, and the vacancy leaves 1.0 holes in the valence band or near it. Electrons or holes crowd the band of so small a cell, and an estimate of that, 0.24 eV, has been taken off the energy. Even so, the vacancy's energy can lie 0.5 eV from a lone one's.", "A learned potential (PET-OMat) gave DFT its first guess, and found no other low minimum by pushing the atoms around this vacancy. From the undistorted crystal, DFT reached the same energy.", "The crystal lies above a mixture that has elemental Au, so Au's chemical potential in it may be above the element's, which would raise the energy by as much.", "The remaining notes are on the crystal's structure and ground state.", "Learned potentials relaxed some other structures of this formula and put them higher, and DFT didn't calculate them, so one may still be lower.", "At its size, the gap in r²SCAN+rVV10 is typically 20 to 40% too narrow, by our tests, and can be under half the real one."]}, "run_times": {"this_property": ["The learned potential PET-OMat, relaxations of a supercell with a vacancy (71 atoms, 1 defect position): 50 s on 16 vCPUs (Intel Xeon).", "r²SCAN+rVV10 relaxation in a fixed cell, 3 runs (6 k-points): from 55 s (71 atoms, 7 steps) to 61 s (72 atoms, 7 steps) on 16 vCPUs, summing to 2.9 min.", "r²SCAN+rVV10 single point, 6 runs (71 atoms): from 19 s (6 k-points) to 1.7 min (3×3×3 k-mesh) on 16 vCPUs (AMD EPYC), summing to 5.6 min.", "r²SCAN+rVV10 single point, 2 runs (12 atoms): 11 s (36 k-points) and 29 s (162 k-points) on 4 vCPUs (Intel Xeon).", "Together these used 2.5 vCPU-hours.", "Its runs, timed or not, include those on the perfect crystal, but not any shared ones behind its element's energy."]}}